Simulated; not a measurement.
{"formula": "Hg3BeTe4", "space_group": "P-43m", "property": "lattice thermal conductivity", "of": {"temperature_K": 300}, "method": {"name": "the phonons' Boltzmann equation with three-phonon, four-phonon and isotope scattering, and wave-like tunnelling between branches, on forces from r²SCAN+rVV10", "program": "The DFT code, phono3py 4.13 and FourPhonon 1.3, with our own scripts for the force constants", "known_error": "In our test of r²SCAN near 300 K on 7 crystals with such strongly damped phonons, it was typically a factor of 1.4 from the measured value, and mostly too low."}, "notes": ["Hg and Be are ordered here on sites with like surroundings, over which a real sample may mix them at random. The conductivity is the ordered model's. Scattering by disorder is left out, so the disordered alloy's may be several times lower, above all where it mixes unlike masses.", "The conductivity is a mean over directions, for the perfect lattice as it is at 0 K, whether or not that survives to this temperature.", "The force constants were fitted to the forces in 78 randomly displaced supercells, with Born charges found by perturbation theory with r²SCAN.", "The strongest bonds set the cubic forces' share, which says little of a loosely held atom.", "The carriers' medians are weighted by the heat that each mode carries, and that of the free path needn't be the product of the other two. These medians follow whichever modes still carry the heat, so more scattering can raise them.", "Branches are counted from the lowest at each wavevector.", "The phonons' mesh has 1,331 wavevectors, and a listed mode's share of the heat is that of all its equivalent wavevectors together. The modes nearest Γ also stand for the longer waves that the mesh misses, so their shares, and those of the lowest frequencies, depend on the mesh. The four-phonon rates are sampled at random, so the lifetime and share of a mode that is scattered mostly that way can be far off.", "Tunnelling between branches is in the conductivity, and is left out of the shares of the heat and of the medians.", "Wavevectors q are in the reciprocal axes of the conventional cell.", "The values leave out spin–orbit coupling.", "The remaining notes are on the crystal's structure and ground state.", "The ground state's two gaps alone don't show whether spin–orbit coupling has inverted the bands.", "Without spin–orbit coupling, a narrow gap in r²SCAN+rVV10 of a compound of Sb, Te, Hg or Tl can be too wide as well as too narrow.", "With spin–orbit coupling a gap in r²SCAN+rVV10 is usually too narrow, unless the bands are inverted, so it needn't be nearer the real one than the gap without."], "caution": "Some of these results are doubtful; see the notes after them.", "values": {"conductivity_W_per_m_K": 0.74, "isotopically_pure_conductivity_W_per_m_K": 0.75, "conductivity_in_100_nm_grains_W_per_m_K": 0.54, "frequency_below_which_heat_is_carried_in_100_nm_grains_cm-1": {"50%": 26, "90%": 61}, "percent_of_heat_by_the_lowest_three_branches_in_100_nm_grains": 40, "lattice_thermal_diffusivity_mm2_per_s": 0.59, "isochoric_heat_capacity_MJ_per_m3_K": 1.26, "heat_carriers": {"median_free_path_nm": 29, "median_speed_km_per_s": 1.3, "median_lifetime_ps": 16, "percent_of_heat_capacity_that_carries_half_the_heat": 0.43}, "frequency_below_which_heat_is_carried_cm-1": {"50%": 21, "90%": 59}, "percent_of_heat_by_frequency_cm-1": {"0 to 10": 21, "10 to 20": 24, "20 to 30": 25, "30 to 40": 7, "40 to 50": 9, "50 to 60": 6, "60 to 70": 4, "over 70": 4}, "percent_of_heat_by_branch": {"1": 25, "2": 19, "3": 7, "4": 2, "5": 2, "6": 21, "7 to 24": 23}, "modes_that_carry_the_most_heat": [{"branch": 2, "at": "q = (1/11, 0, 0)", "equivalent_wavevectors": 6, "frequency_cm-1": 8, "speed_km_per_s": 1.5, "lifetime_ps": 160, "percent_of_heat": 8.1}, {"branch": 1, "at": "q = (1/11, 0, 0)", "equivalent_wavevectors": 6, "frequency_cm-1": 8, "speed_km_per_s": 1.5, "lifetime_ps": 160, "percent_of_heat": 8.1}, {"branch": 6, "at": "q = (1/11, 1/11, 0)", "equivalent_wavevectors": 12, "frequency_cm-1": 21, "speed_km_per_s": 2.7, "lifetime_ps": 25, "percent_of_heat": 7.1}, {"branch": 1, "at": "q = (1/11, 1/11, 0)", "equivalent_wavevectors": 12, "frequency_cm-1": 7, "speed_km_per_s": 1.1, "lifetime_ps": 120, "percent_of_heat": 5.2}, {"branch": 2, "at": "q = (1/11, 1/11, 0)", "equivalent_wavevectors": 12, "frequency_cm-1": 12, "speed_km_per_s": 1.6, "lifetime_ps": 51, "percent_of_heat": 5.1}, {"branch": 6, "at": "q = (2/11, 1/11, 0)", "equivalent_wavevectors": 24, "frequency_cm-1": 30, "speed_km_per_s": 2.1, "lifetime_ps": 15, "percent_of_heat": 3.9}, {"branch": 1, "at": "q = (2/11, 1/11, 0)", "equivalent_wavevectors": 24, "frequency_cm-1": 13, "speed_km_per_s": 1.3, "lifetime_ps": 34, "percent_of_heat": 3.4}, {"branch": 6, "at": "q = (1/11, 1/11, 1/11)", "equivalent_wavevectors": 8, "frequency_cm-1": 27, "speed_km_per_s": 2.7, "lifetime_ps": 17, "percent_of_heat": 2.8}], "heat_capacity_weighted_anharmonic_linewidth_percent_of_frequency": 6.8, "cubic_forces_at_classical_thermal_displacements_percent_of_harmonic": 24, "four_phonon_percent_of_heat_carrying_phonons_scattering": 34, "tunnelling_percent_of_conductivity": 16}, "structure": {"cell": {"a": 6.295}, "sites": [["Hg", "3c", 0, 0.5, 0.5], ["Be", "1a", 0, 0, 0], ["Te", "4e", 0.227, 0.227, 0.227]], "relaxed_in": "r²SCAN+rVV10", "starting_structure": "a calculated one, made by putting other elements into a structure from the Materials Project or the Crystallography Open Database and relaxing it with the learned potential PET-OMat"}, "ground_state": {"method": "r²SCAN+rVV10", "program": "dft", "energy_above_hull_meV_per_atom": 28, "magnetic_order": "none"}, "notes_on_the_results": {"notes": ["The conductivity would be 162% higher without four-phonon scattering, and 1% lower in the relaxation-time approximation. The rise without four-phonon scattering is more than those collisions' share suggests, partly since it rests on modes with little other scattering, which are sampled coarsely.", "Our own correction for the longest sound waves, which phono3py's mesh samples poorly, gives 13% of the conductivity.", "The grains' walls are taken to scatter every phonon. The conductivity in grains includes 0.12 W/(m K) of tunnelling, which was calculated again with the walls' scattering added to the modes' widths.", "Tunnelling isn't calculated again for the mean values without four-phonon scattering and with one isotope of each element, but is held at 0.12 W/(m K).", "By the fitted force constants, the lowest optical mode at Γ is 15 cm⁻¹, with 75% of its kinetic energy on Hg and 25% on Te; and the lowest mode of the waves that double the cell, at R, is 18 cm⁻¹, with 78% of its kinetic energy on Hg and 22% on Te. Under 40 cm⁻¹ the fit can be off by tens of cm⁻¹, and can hide a weak instability. A mode can be low because its atoms are heavy, so these shares needn't show which atom is held most loosely.", "At 300 K its phonons are strongly damped. Heat then also shifts their frequencies, which is left out, and can change the value by a third or more.", "A separate calculation of its harmonic spectrum, by frozen waves, found no imaginary mode at its own wavevectors."]}, "run_times": {"this_property": ["Drawing of randomly displaced supercells: 1 s on 4 vCPUs (AMD EPYC).", "r²SCAN+rVV10 single point, 70 runs: from 9 s (32 atoms, 6 k-points) to 32 s (40 atoms, 18 k-points) on 16 vCPUs, summing to 17 min.", "r²SCAN+rVV10 single point, 12 runs (24 atoms): from 20 s (2×2×2 k-mesh) to 27 s (9 k-points) on 4 vCPUs (AMD EPYC), summing to 4.5 min.", "r²SCAN DFPT permittivity and Born charges with their ground state (8 atoms, 256 k-points, further k-points of its own for the field's response): 38 s on 16 vCPUs (AMD EPYC).", "phono3py and FourPhonon, phonon Boltzmann transport with three-phonon scattering and randomly sampled four-phonon processes, after a fit of force constants to given forces (8 atoms, 1,331 three-phonon q-points): 53 s on 16 vCPUs (AMD EPYC).", "Together these used 5.2 vCPU-hours."]}}